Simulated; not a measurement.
{"formula": "Y2Cr4Ga3N3", "space_group": "C2/c", "property": "Bader charges", "method": {"name": "r²SCAN, with Bader's analysis of the density", "program": "our DFT code", "known_error": "In our tests on over 100 crystals, our DFT code's and VASP's mean charges of an element differed by 0.01 e in the median, and by about 0.3 e at most, in perchlorates, where our DFT code's match a calculation with all the electrons."}, "notes": ["A Bader charge is not an oxidation state: in a salt it's usually smaller, and in an alloy it also counts how the atoms share the space.", "Our own script averages the atoms' charges, and gives any maximum of the density on a bond between two like atoms of a non-metal or metalloid to those atoms.", "The remaining notes are on the crystal's structure and ground state.", "r²SCAN can choose the wrong magnetic order, or give one to a crystal that really has none."], "caution": "The crystal's structure or ground state is in some doubt; see the notes after the results.", "structure": {"cell": {"a": 9.279, "b": 5.312, "c": 13.681, "beta": 103.35}, "sites": [["Y", "8f", 0.0449, 0.0829, 0.8887], ["Cr", "8f", 0.1119, 0.4131, 0.0843], ["Cr", "8f", 0.2236, 0.4169, 0.4157], ["Ga", "4e", 0, 0.4347, 0.25], ["Ga", "8f", 0.2403, 0.1548, 0.2502], ["N", "4c", 0.25, 0.25, 0], ["N", "8f", 0.0881, 0.2644, 0.4999]], "relaxed_in": "r²SCAN", "starting_structure": "a calculated one from the Open Quantum Materials Database"}, "values": {"mean_charges_e": {"Y": 1.76, "Cr": 1.0, "Ga": -0.79, "N": -1.71}, "mean_basin_volumes_Å3": {"Y": 13.8, "Cr": 10.9, "Ga": 19.4, "N": 11.6}}, "ground_state": {"method": "r²SCAN", "program": "our DFT code", "energy_above_hull_meV_per_atom": 46, "magnetic_order": "antiferromagnetic"}, "notes_on_the_results": {"notes": ["The remaining notes are on the crystal's structure and ground state.", "Without a U, the gap in r²SCAN of a compound with moments on an open d shell can be several times too narrow."]}, "run_times": {"this_property": ["Our DFT code, r²SCAN single point with Bader charges (24 atoms, 120 k-points, spin-polarised): 2.6 min on 16 vCPUs (Intel Xeon)."]}}